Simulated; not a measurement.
{"formula": "Ru2O2F3", "space_group": "C2/c", "property": "relaxed structure and formation energy", "method": {"name": "r²SCAN", "program": "dft", "known_error": "On oxides and halides in our tests, it missed measured formation enthalpies by 0.07 eV per atom and volumes by 1% on average. Its competing phases and elements may have used any of our builds. Put on one zero, their energies agreed within 0.13 meV per atom in nine of ten, but about one magnetic run in fifty ended in another state."}, "notes": ["The hull is built from a list of measured and predicted phases of these elements, in the same method. Most of those were relaxed by a learned potential and then loosely by DFT, which in a few left the potential's cell as it was.", "In our tests the cohesive energies of 22 transition metals missed by 0.4 eV per atom on average, and a compound carries its elements' errors in proportion.", "A label such as F1 counts that element's sites, in the structure's order.", "The formation energy is relative to hcp Ru, O₂ molecules and F₂ molecules.", "Our list of phases has no other structure of this formula, so none was compared.", "Its gap is called direct or indirect in the zone of the magnetic cell, which is twice as large as the crystal's primitive cell and folds its bands.", "r²SCAN can choose the wrong magnetic order, or give one to a crystal that really has none."], "caution": "Some of these results are doubtful; see the notes after them.", "structure": {"cell": {"a": 12.268, "b": 4.897, "c": 5.396, "beta": 106.61}, "sites": [["Ru", "8f", 0.1593, 0.2453, 0.3217], ["O", "8f", 0.1965, 0.085, 0.6643], ["F", "4e", 0, 0.0949, 0.25], ["F", "8f", 0.104, 0.416, 0.9693]], "relaxed_in": "r²SCAN", "before_relaxation": {"source": "a guess, made by putting other elements into another crystal's structure, and relaxing or resizing it with learned potentials", "space_group": "C2/c", "cell": {"a": 12.31, "b": 4.948, "c": 5.384, "beta": 107.41}, "sites": [["Ru", "8f", 0.16, 0.2466, 0.3191], ["O", "8f", 0.1953, 0.0859, 0.6666], ["F", "4e", 0, 0.1015, 0.25], ["F", "8f", 0.1049, 0.4175, 0.9664]]}}, "values": {"formation_energy_eV_per_atom": -1.622, "energy_above_hull_meV_per_atom": 0, "cohesive_energy_eV_per_atom": 4.61, "band_gap_eV": 0.13, "gap_is_direct": false, "least_direct_gap_eV": 0.22, "density_g_per_cm3": 6.22, "volume_Å3_per_atom": 11.1, "magnetic_order": "antiferromagnetic", "kind_of_order_is_decided_in_this_method": true, "net_moment_μB_per_formula_unit": 0.0, "dimensions_of_bonding": 3, "is_polar": false, "nearest_neighbours_Å": {"Ru–O": 1.94, "Ru–F": 2.01}, "neighbours": {"Ru": "3 O at 1.94 Å, 3 F (1 at 2.01, 1 at 2.02 and 1 at 2.04 Å) and 1 Ru at 2.49 Å [RuO₃F₃ octahedron, angles 85 to 100°]", "O": "3 Ru at 1.94 Å", "F1": "2 Ru at 2.02 Å (137° apart)", "F2": "2 Ru at 2.01 and 2.04 Å (130° apart)"}, "lowest_mixture_of_other_formulas": [{"formula": "Ru2OF5", "space_group": "P3_121", "share_of_atoms": 0.686, "formation_energy_eV_per_atom": -1.786, "structure_is_by_analogy": true}, {"formula": "RuO2", "space_group": "P4_2/mnm", "share_of_atoms": 0.3, "formation_energy_eV_per_atom": -1.193, "structure_is_from": "the Materials Project"}, {"formula": "Ru", "share_of_atoms": 0.014}], "energy_above_that_mixture_meV_per_atom": -40}, "notes_on_the_results": {"notes": ["A learned potential took the relaxation's first steps, and DFT finished it. Its relaxation looked for no distortion of lower symmetry, except any that an order of spins or orbitals brings. A separate calculation of its harmonic phonons, in the same method, gave an imaginary mode. That may mean that the crystal would distort at 0 K, but in a metal or a magnet it can also be only an error of that calculation. These values are for the structure as given.", "Through its 3 O and 3 F, Ru shares an edge with 1 Ru, and corners with 7 Ru (Ru–O/F–Ru 130 to 137°).", "The relaxed crystal is itself among the listed phases, one built by analogy with a form of Nb₂O₂F₃.", "In r²SCAN, a gap as narrow as this crystal's is often half the real one, or less."]}, "run_times": {"relaxation_and_ground_state": ["The learned potential PET-MAD, first guess at the structure, which DFT may not use (14 atoms): 14 s on 4 vCPUs (AMD EPYC).", "r²SCAN single point, 4 runs (14 atoms): from 12 s (200 k-points, light settings) to 16 s (60 k-points, spin-polarised) on 4 vCPUs (AMD EPYC), summing to 52 s.", "r²SCAN single point, 12 runs: from 7 s (14 atoms, 200 k-points, spin-polarised, light settings) to 36 s (28 atoms, 270 k-points, spin-polarised) on 16 vCPUs (AMD EPYC), summing to 3.2 min.", "r²SCAN relaxation, 2 runs: 10 s (14 atoms, 240 k-points, 6 steps) and 22 s (28 atoms, 60 k-points, spin-polarised, 5 steps) on 16 vCPUs (AMD EPYC).", "r²SCAN single point with band energies, 3 runs (28 atoms, 270 k-points, spin-polarised): from 26 s (bands at 10 k-points) to 60 s (bands at 134 k-points) on 16 vCPUs (AMD EPYC), summing to 2.0 min.", "Together these used 95 vCPU-minutes."]}}